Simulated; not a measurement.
{"formula": "Ba3GeO5", "space_group": "P-43m", "property": "Seebeck coefficient against doping and temperature", "of": {"carriers": "holes"}, "method": {"name": "Boltzmann equation at a constant relaxation time, on r²SCAN's bands with spin–orbit coupling", "program": "The DFT code and BoltzTraP2 26.3.1", "known_error": "In our only tests with gaps over 1 eV in r²SCAN, on three oxides and TiCoSb, whose gaps reach 2.2 eV, it fell short of all 14 measured coefficients, typically by a third."}, "notes": ["BoltzTraP2 interpolated the bands from 209 k-points that symmetry leaves distinct, and misses further points near the edges by about 1 meV.", "Each mass is that of one parabolic band with as many holes and the same conductivity or Seebeck coefficient.", "While one sign of carrier conducts, the coefficient depends on how the relaxation time changes with energy, and not on its length. The second set of values has scattering in proportion to the density of states, which in doped crystals missed measurements by more, nearly always falling short, and sometimes had the wrong sign.", "Doping only moves the Fermi level in the static crystal's bands, which is crude at 10²¹ per cm³. Phonon drag and polarons are left out, and whether the crystal can be so doped or so heated isn't calculated.", "The remaining notes are on the crystal's structure and ground state.", "The gap in r²SCAN is typically 20 to 30% too narrow, by our tests."], "caution": "Some of these results are doubtful; see the notes after them.", "structure": {"cell": {"a": 5.57}, "sites": [["Ba", "3c", 0, 0.5, 0.5], ["Ge", "1a", 0, 0, 0], ["O", "1b", 0.5, 0.5, 0.5], ["O", "4e", 0.1828, 0.1828, 0.1828]], "relaxed_in": "r²SCAN", "starting_structure": "a calculated one from the Open Quantum Materials Database"}, "values": {"net_doping_per_cm3": [1e+18, 1e+19, 1e+20, 1e+21], "seebeck_coefficient_microvolt_per_K": {"300 K": [771, 572, 375, 181], "600 K": [827, 628, 430, 230], "900 K": [850, 651, 453, 252]}, "seebeck_coefficient_with_scattering_by_density_of_states_microvolt_per_K": {"300 K": [721, 524, 332, 168], "600 K": [831, 633, 436, 244], "900 K": [869, 671, 472, 275]}, "conductivity_over_relaxation_time_1e18_per_ohm_m_s": {"300 K": [0.019, 0.19, 1.9, 19], "600 K": [0.019, 0.19, 1.9, 19], "900 K": [0.019, 0.19, 1.9, 18]}, "fermi_level_below_the_valence_band_top_eV": {"300 K": [-0.16, -0.1, -0.03, 0.04], "600 K": [-0.37, -0.25, -0.13, 0.0], "900 K": [-0.6, -0.42, -0.24, -0.05]}, "conductivity_mass_in_electron_masses": {"300 K": [1.5, 1.5, 1.5, 1.5], "600 K": [1.5, 1.5, 1.5, 1.5], "900 K": [1.5, 1.5, 1.5, 1.5]}, "seebeck_mass_in_electron_masses": {"300 K": [8.6, 8.6, 8.5, 8.1], "600 K": [6.6, 6.6, 6.6, 6.2], "900 K": [5.3, 5.3, 5.2, 5.0]}, "highest_power_factor_over_relaxation_time_1e10_W_per_m_K2_s": {"300 K": 63, "600 K": 100, "900 K": 120}, "doping_at_that_power_factor_per_cm3": {"300 K": 1e+21, "600 K": 1e+21, "900 K": 1e+21}, "seebeck_coefficient_at_that_power_factor_microvolt_per_K": {"300 K": 181, "600 K": 230, "900 K": 252}, "gap_of_these_bands_eV": 2.9}, "ground_state": {"method": "r²SCAN", "program": "dft", "energy_above_hull_meV_per_atom": 73, "magnetic_order": "none"}, "notes_on_the_results": {"notes": ["The bands have a gap of 2.90 eV, against a gap of 2.91 eV without spin–orbit coupling.", "Within 0.3 eV of their top, the valence bands have maxima at Γ (one valley) and at Γ (one valley, shared by 2 bands, 0.02 eV lower).", "The highest power factor is sought among the dopings of 10¹⁷ to 10²¹ per cm³ that give the coefficient the carriers' own sign, and leave the Fermi level within 0.5 eV of the gap. At 300, 600 and 900 K it is still rising at one of those limits.", "The remaining notes are on the crystal's structure and ground state.", "The crystal lies 73 meV per atom above another structure of this formula, one from the Materials Project in space group P4/ncc."]}, "run_times": {"this_property": ["r²SCAN+SOC single point with band energies (9 atoms, 54 k-points, bands at 19 k-points): 46 s on 4 vCPUs (Intel Xeon).", "r²SCAN+SOC single point with band energies, 2 runs (9 atoms, 54 k-points): 15 s (bands at 71 k-points) and 66 s (bands at 147 k-points) on 16 vCPUs (Intel Xeon).", "BoltzTraP2, band interpolation and Boltzmann transport (9 atoms, 10 bands, 209 irreducible k-points): 6 s on 4 vCPUs (AMD EPYC).", "BoltzTraP2, band interpolation and search for valleys (9 atoms, 10 bands, 209 irreducible k-points): 3 s on 4 vCPUs (AMD EPYC).", "Together these used 25 vCPU-minutes."]}}